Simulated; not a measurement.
{"formula": "Ba5Ge2Sb", "space_group": "I4/mcm", "property": "orbital make-up of the electronic states", "method": {"name": "r²SCAN, with Löwdin's projections of the states", "program": "our DFT code", "known_error": "In our tests on 61 crystals, our DFT code and VASP agreed within 0.05 eV on a centre and 1 point on a share nine times in ten, but another choice of orbitals often changes a share by 10 to 60% of itself, and typically moves a centre by 0.1 eV, or by 0.3 for an early metal's d and 0.7 for a metal's p."}, "notes": ["Our DFT code projects the states on free atoms' orbitals, made orthogonal by Löwdin's method, and our own script averages over energy, so counts and shares are approximate.", "A shell's centre is the mean energy of the middle 80% of its filled states, over all its element's atoms, and its marks are the means around their 10% and 90% points. Its count includes its share of the bonds, so a formally empty shell has one too.", "Energies are from the valence-band top, and states are counted down to −17 eV. A shell may have gaps between its marks, so its centre is a mean and needn't be a level. Weight in a distant band can pull a mark far out, and the centre too.", "The shares of the highest filled and the lowest empty state are means over any states that are degenerate with them. Those within 0.3 eV can differ, since a flatter band nearby can outweigh that state.", "The rest of the states lies in shells that aren't named, such as most elements' outer s, or in no orbital, as between the atoms. Most metals' empty p shells aren't projected on, so their neighbours' counts and shares take in part of that weight.", "The empty d shell of Ba is projected on for the shares, and not for the counts.", "The d shell of Ba is wide enough to take in part of the neighbours' states, so its weight in the filled states can be too high.", "These states are calculated without spin–orbit coupling, which would split Ba 5p and Sb 5p.", "The remaining notes are on the crystal's structure and ground state.", "r²SCAN can choose the wrong magnetic order, or give one to a crystal that really has none."], "caution": "The crystal's structure or ground state is in some doubt; see the notes after the results.", "structure": {"cell": {"a": 8.829, "c": 16.189}, "sites": [["Ba", "4c", 0, 0, 0], ["Ba", "16l", 0.1729, 0.6729, 0.1407], ["Ge", "8h", 0.3911, 0.8911, 0], ["Sb", "4a", 0, 0, 0.25]], "relaxed_in": "r²SCAN", "starting_structure": "a calculated one from the Alexandria database"}, "values": {"filled_shells": {"Ba 5p": {"electrons_per_atom": 6.0, "centre_eV": -14.28, "lower_mark_eV": -14.8, "upper_mark_eV": -14.0}, "Ge 4s": {"electrons_per_atom": 1.7, "centre_eV": -7.52, "lower_mark_eV": -8.5, "upper_mark_eV": -6.2}, "Ge 4p": {"electrons_per_atom": 4.0, "centre_eV": -1.33, "lower_mark_eV": -3.9, "upper_mark_eV": -0.5}, "Sb 5s": {"electrons_per_atom": 1.8, "centre_eV": -8.77, "lower_mark_eV": -8.9, "upper_mark_eV": -8.6}, "Sb 5p": {"electrons_per_atom": 4.9, "centre_eV": -2.02, "lower_mark_eV": -2.5, "upper_mark_eV": -1.3}}, "shares_within_0.3_eV_of_the_valence_band_top_percent": {"Ba 5d": 52, "Ge 4p": 24, "Sb 5p": 3, "Ge 4s": 2, "the rest": 18}, "shares_within_0.3_eV_of_the_conduction_band_bottom_percent": {"Ba 5d": 77, "Ge 4p": 8, "Ge 4s": 1, "Sb 5p": 1, "the rest": 13}, "shares_of_the_highest_filled_state_percent": {"Ba 5d": 62, "Ge 4p": 11, "Sb 5p": 7, "Ge 4s": 2, "the rest": 18}, "shares_of_the_lowest_empty_state_percent": {"Ba 5d": 85, "Ge 4p": 3, "Ge 4s": 1, "the rest": 11}}, "ground_state": {"method": "r²SCAN", "program": "our DFT code", "energy_above_hull_meV_per_atom": 6, "magnetic_order": "antiferromagnetic"}, "notes_on_the_results": {"notes": ["The highest energy at which Ba 5p holds most of the states is −13.91 eV, and the next band begins 4.90 eV above that.", "The remaining notes are on the crystal's structure and ground state.", "Each spin is spread over several atoms or lies between them. The spin density's absolute value adds up to 0.94 μB per formula unit, and the moments within atomic spheres, without their signs, to 0.21. The state that counts as parallel spins has a net moment of 1.00 μB per formula unit.", "The ground state's band edges weren't searched for again with spin–orbit coupling, so its gap with that may be too wide."]}, "run_times": {"this_property": ["Our DFT code, r²SCAN single point with density of states, 2 runs (32 atoms, 48 k-points, 196-point k-mesh for the density of states, spin-polarised): 6.9 min each on 16 vCPUs (Intel Xeon).", "Of these, the runs added for the analysis of the shells (methods run: r²SCAN) used 1.8 vCPU-hours.", "A calculation may also rest on runs that weren't added for it."]}}